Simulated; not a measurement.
{"formula": "HfCoGe", "space_group": "Pnma", "property": "relaxed structure and formation energy", "method": {"name": "r²SCAN", "program": "dft", "known_error": "On magnetic metals in our tests, it missed measured formation enthalpies by 0.08 eV per atom and volumes by 2% on average. Its competing phases and elements may have used one too. Put on one zero, their energies agreed within 0.13 meV per atom in nine of ten, but about one magnetic run in fifty ended in another state."}, "notes": ["A learned potential took the relaxation's first steps, and DFT finished it. No distortion of lower symmetry was looked for, except any that an order of spins or orbitals brings, so the crystal may be unstable against one.", "The values with spin–orbit coupling rest on a further run, with no atom moved and the spins started along c. All the others leave it out.", "The hull is built from a list of measured and predicted phases of these elements, in the same method. Most of those were relaxed by a learned potential and then loosely by DFT, which in a few left the potential's cell as it was.", "In our tests the cohesive energies of 22 transition metals missed by 0.4 eV per atom on average, and a compound carries its elements' errors in proportion.", "The states at the Fermi level are averaged over about 0.1 eV.", "The formation energy is relative to hcp Hf, ferromagnetic fcc Co (lower in r²SCAN than its usual form) and diamond Ge.", "r²SCAN puts the magnetic metals Cr, Fe and Co too low in energy beside many of their compounds, so one that has been made can seem unstable, most of all where that element is among its competing phases. In our tests, the formation energies of CoSb, Co₂P, Zr₂Co, HfCo₂, FeGe, FeSi and Cr₃Si lay about 0.1 to 0.2 eV per atom above measured ones, but those of Pt's alloys with Cr or Fe (CrPt₃, FePt, FePt₃ and Fe₃Pt) lay about as far below.", "r²SCAN can give a metal moments that are too large, or that the real one lacks, and can choose the wrong order."], "structure": {"cell": {"a": 6.437, "b": 3.98, "c": 7.08}, "sites": [["Hf", "4c", 0.0019, 0.25, 0.2016], ["Co", "4c", 0.1523, 0.25, 0.5645], ["Ge", "4c", 0.2766, 0.25, 0.8935]], "relaxed_in": "r²SCAN", "before_relaxation": {"source": "a calculated one from the Materials Project", "space_group": "Pnma", "cell": {"a": 6.426, "b": 3.975, "c": 7.066}, "sites": [["Hf", "4c", 0.002, 0.25, 0.2022], ["Co", "4c", 0.1522, 0.25, 0.5648], ["Ge", "4c", 0.2762, 0.25, 0.8936]]}}, "values": {"formation_energy_eV_per_atom": -0.63, "energy_above_hull_meV_per_atom": 0, "cohesive_energy_eV_per_atom": 5.62, "band_gap_eV": 0.0, "states_at_fermi_level_per_eV_per_atom": 0.41, "unenhanced_sommerfeld_coefficient_mJ_per_K2_per_mol_of_atoms": 0.96, "density_g_per_cm3": 11.35, "volume_Å3_per_atom": 15.11, "magnetic_order": "ferromagnetic", "kind_of_order_is_decided_in_this_method": true, "net_moment_μB_per_formula_unit": 0.92, "formation_energy_with_spin_orbit_eV_per_atom": -0.631, "band_gap_with_spin_orbit_eV": 0.0, "states_at_fermi_level_with_spin_orbit_per_eV_per_atom": 0.42, "dimensions_of_bonding": 3, "is_polar": false, "nearest_neighbours_Å": {"Co–Ge": 2.37, "Hf–Co": 2.75}, "neighbours": {"Hf": "6 Co at 2.75 to 3.14 Å, 6 Ge (5 at 2.76 to 2.81 and 1 at 3.21 Å) and 4 Hf (2 at 3.29 and 2 at 3.48 Å)", "Co": "4 Ge (2 at 2.37, 1 at 2.44 and 1 at 2.46 Å), 6 Hf at 2.75 to 3.14 Å and 2 Co at 2.94 Å", "Ge": "4 Co (2 at 2.37, 1 at 2.44 and 1 at 2.46 Å) and 6 Hf (5 at 2.76 to 2.81 and 1 at 3.21 Å)"}, "shortest_distances_of_other_pairs_Å": {"Ge–Ge": 3.81}, "lowest_mixture_of_other_formulas": [{"formula": "Hf3Co2Ge3", "space_group": "Cmcm", "share_of_atoms": 0.667, "formation_energy_eV_per_atom": -0.616, "structure_is_by_analogy": true}, {"formula": "Co2HfGe", "space_group": "Fm-3m", "share_of_atoms": 0.333, "formation_energy_eV_per_atom": -0.433, "structure_is_by_analogy": true}], "energy_above_that_mixture_meV_per_atom": -75}, "notes_on_the_results": {"notes": ["Learned potentials relaxed some other structures of this formula and put them higher, and DFT didn't calculate them, so one may still be lower. The nearest are in space groups P-62m and P-62c, and are estimated to lie about 50 and 60 meV per atom higher.", "The relaxed crystal is itself among the listed phases, one from the Materials Project, and the Materials Project or the COD lists a sample in its space group."]}, "run_times": {"relaxation_and_ground_state": ["r²SCAN single point, 2 runs (12 atoms): 14 s (240 k-points, light settings) and 17 s (54 k-points, spin-polarised) on 4 vCPUs (AMD EPYC).", "r²SCAN single point, 18 runs (spin-polarised): from 12 s (12 atoms, 270 k-points, light settings) to 92 s (24 atoms, 135 k-points, light settings) on 16 vCPUs (AMD EPYC), summing to 9.5 min.", "r²SCAN relaxation, 2 runs (12 atoms, 224 k-points, spin-polarised): 28 s (6 steps) and 29 s (7 steps) on 16 vCPUs (AMD EPYC).", "r²SCAN single point (24 atoms, 120 k-points, spin-polarised, light settings): 53 s on 16 vCPUs (AMD EPYC).", "r²SCAN single point with band energies (12 atoms, 540 k-points, bands at 224 k-points, spin-polarised): 43 s on 16 vCPUs (AMD EPYC).", "r²SCAN single point with density of states (12 atoms, 108 k-points, 864-point k-mesh for the density of states, spin-polarised): 23 s on 16 vCPUs (AMD EPYC).", "r²SCAN+SOC single point with density of states (12 atoms, 108 k-points, 864-point k-mesh for the density of states): 4.2 min on 16 vCPUs (AMD EPYC).", "Together these used 4.5 vCPU-hours."]}}